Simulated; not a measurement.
{"formula": "CrIr2Al8", "space_group": "Immm", "property": "relaxed structure and formation energy", "method": {"name": "r²SCAN", "program": "dft", "known_error": "On magnetic metals in our tests, it missed measured formation enthalpies by 0.08 eV per atom and volumes by 2% on average. Its competing phases and elements may have used any of our builds. Put on one zero, their energies agreed within 0.13 meV per atom in nine of ten, but about one magnetic run in fifty ended in another state."}, "notes": ["A learned potential took the relaxation's first steps, and DFT finished it. No distortion of lower symmetry was looked for, except any that an order of spins or orbitals brings, so the crystal may be unstable against one.", "The values with spin–orbit coupling rest on a further run, with no atom moved and the spins started along c. All the others leave it out.", "The hull is built from a list of measured and predicted phases of these elements, in the same method. Most of those were relaxed by a learned potential and then loosely by DFT, which in a few left the potential's cell as it was.", "In our tests the cohesive energies of 22 transition metals missed by 0.4 eV per atom on average, and a compound carries its elements' errors in proportion.", "The states at the Fermi level are averaged over about 0.1 eV.", "A label such as Al1 counts that element's sites, in the structure's order.", "The formation energy is relative to antiferromagnetic bcc Cr, fcc Ir and fcc Al.", "Our list of phases has no other structure of this formula, so none was compared.", "r²SCAN puts the magnetic metals Cr, Fe and Co too low in energy beside many of their compounds, so one that has been made can seem unstable, most of all where that element is among its competing phases. In our tests, the formation energies of CoSb, Co₂P, Zr₂Co, HfCo₂, FeGe, FeSi and Cr₃Si lay about 0.1 to 0.2 eV per atom above measured ones, but those of Pt's alloys with Cr or Fe (CrPt₃, FePt, FePt₃ and Fe₃Pt) lay about as far below.", "r²SCAN can give a metal moments that are too large, or that the real one lacks, and can choose the wrong order."], "values": {"formation_energy_eV_per_atom": -0.565, "energy_above_hull_meV_per_atom": 32, "cohesive_energy_eV_per_atom": 4.79, "band_gap_eV": 0.0, "states_at_fermi_level_per_eV_per_atom": 0.12, "unenhanced_sommerfeld_coefficient_mJ_per_K2_per_mol_of_atoms": 0.28, "density_g_per_cm3": 6.68, "volume_Å3_per_atom": 14.74, "magnetic_order": "antiferromagnetic", "kind_of_order_is_decided_in_this_method": true, "net_moment_μB_per_formula_unit": 0.0, "formation_energy_with_spin_orbit_eV_per_atom": -0.559, "band_gap_with_spin_orbit_eV": 0.0, "states_at_fermi_level_with_spin_orbit_per_eV_per_atom": 0.12, "dimensions_of_bonding": 3, "is_polar": false, "nearest_neighbours_Å": {"Cr–Al": 2.55, "Ir–Al": 2.56}, "neighbours": {"Cr": "12 Al (4 at 2.55, 4 at 2.69 and 4 at 3.07 Å)", "Ir": "10 Al at 2.56 to 2.64 Å", "Al1": "2 Ir at 2.59 Å, 7 Al (4 at 2.66, 1 at 2.78 and 2 at 2.79 Å) and 2 Cr at 3.07 Å", "Al2": "2 Cr at 2.55 Å, 2 Ir at 2.62 Å and 8 Al (2 at 2.70, 2 at 2.79 and 4 at 2.89 Å)", "Al3": "3 Ir (1 at 2.56 and 2 at 2.64 Å), 8 Al (7 at 2.66 to 2.89 and 1 at 3.28 Å) and 1 Cr at 2.69 Å"}, "shortest_distances_of_other_pairs_Å": {"Cr–Ir": 3.24}, "lowest_mixture_of_other_formulas": [{"formula": "IrAl3", "space_group": "P6_3/mmc", "share_of_atoms": 0.727, "formation_energy_eV_per_atom": -0.742, "structure_is_from": "the Materials Project"}, {"formula": "CrAl3", "space_group": "I4/mmm", "share_of_atoms": 0.182, "formation_energy_eV_per_atom": -0.201, "structure_is_from": "the Materials Project"}, {"formula": "CrAl", "space_group": "Pm-3m", "share_of_atoms": 0.091, "formation_energy_eV_per_atom": -0.232, "structure_is_by_analogy": true}], "energy_above_that_mixture_meV_per_atom": 32}, "structure": {"cell": {"a": 4.028, "b": 7.409, "c": 10.863}, "sites": [["Cr", "2a", 0, 0, 0], ["Ir", "4i", 0, 0, 0.2983], ["Al", "4h", 0, 0.1877, 0.5], ["Al", "4j", 0.5, 0, 0.1438], ["Al", "8l", 0, 0.2785, 0.1583]], "relaxed_in": "r²SCAN", "before_relaxation": {"source": "a calculated one from the Alexandria database", "space_group": "Immm", "cell": {"a": 4.055, "b": 7.474, "c": 10.894}, "sites": [["Cr", "2a", 0, 0, 0], ["Ir", "4i", 0, 0, 0.2979], ["Al", "4h", 0, 0.1866, 0.5], ["Al", "4j", 0.5, 0, 0.1433], ["Al", "8l", 0, 0.2785, 0.1576]]}}, "notes_on_the_results": {"notes": ["The relaxed crystal is itself among the listed phases, one from Alexandria."]}, "run_times": {"relaxation_and_ground_state": ["The learned potential PET-OMat, first guess at the structure, which DFT may not use (11 atoms): 7 s on 4 vCPUs (Intel Xeon).", "r²SCAN single point, 4 runs (11 atoms): from 7 s (288 k-points, light settings) to 12 s (288 k-points, spin-polarised, light settings) on 4 vCPUs (AMD EPYC), summing to 39 s.", "r²SCAN single point, 14 runs (spin-polarised): from 8 s (11 atoms, 384 k-points, light settings) to 24 s (22 atoms, 144 k-points, light settings) on 16 vCPUs (AMD EPYC), summing to 3.1 min.", "r²SCAN relaxation, 4 runs (spin-polarised): from 12 s (11 atoms, 288 k-points, 5 steps) to 28 s (22 atoms, 120 k-points, 5 steps) on 16 vCPUs (AMD EPYC), summing to 82 s.", "r²SCAN single point with band energies (22 atoms, 270 k-points, bands at 156 k-points, spin-polarised): 26 s on 16 vCPUs (AMD EPYC).", "r²SCAN single point with density of states (22 atoms, 72 k-points, 576-point k-mesh for the density of states, spin-polarised): 23 s on 16 vCPUs (AMD EPYC).", "r²SCAN+SOC single point with density of states (22 atoms, 72 k-points, 576-point k-mesh for the density of states): 81 s on 16 vCPUs (AMD EPYC).", "Together these used 1.8 vCPU-hours."]}}